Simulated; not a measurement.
{"material": "amorphous Y₄₃Zr₄₃Hf₁₄ oxide", "nominal_atomic_percent": {"Hf": 5.03, "O": 64.09, "Y": 15.44, "Zr": 15.44}, "how_its_cells_were_made": "The learned potential PET-MAD-S 1.6 cooled 6 melts of about 103 atoms (starting temperature 3700 to 4500 K) at 81 to 300 K/ps, with its pressure corrected to DFT's, to 45% of their starting temperature, and then to 300 K in a few ps. VASP, in r²SCAN+rVV10 without spin, then relaxed each glass's atoms and volume at 0 K. Springs kept the hot anions from pairing. So fast a quench leaves more disorder than a real glass has, and the composition may really crystallise or unmix.", "cell": "Number 5 of 6. One cell's values scatter about the glass's.", "atoms_in_the_cell": {"Hf": 6, "O": 66, "Y": 16, "Zr": 15}, "structure": {"method": "A learned potential's quench, last relaxed in r²SCAN+rVV10 by our DFT code.", "cubic_cell_side_angstrom": 10.978, "positions_angstrom": {"Hf": [[2.88, 4.68, 8.35], [3.08, 3.64, 2.98], [0.8, 1.55, 8.17], [8.35, 10.46, 2.38], [6.6, 8.12, 5.06], [4.66, 8.08, 8.03]], "O": [[6.38, 7.18, 8.65], [10.69, 5.2, 4.04], [1.97, 10.69, 3.38], [6.25, 1.44, 1.23], [9.59, 4.51, 10.39], [10.07, 10.88, 3.41], [4.37, 0.64, 4.85], [7.24, 1.34, 9.6], [9.9, 2.79, 1.74], [7.75, 6.88, 6.31], [2.19, 2.55, 4.47], [2.88, 8.92, 8.72], [5.77, 6.69, 1.89], [7.84, 4.18, 4.57], [7.73, 6.97, 0.17], [5.0, 2.83, 3.45], [0.68, 10.19, 5.55], [2.46, 8.31, 5.87], [8.04, 4.07, 7.57], [9.25, 6.67, 8.78], [0.9, 5.05, 8.98], [6.88, 9.36, 1.46], [9.68, 8.98, 1.45], [5.09, 7.09, 6.25], [2.88, 3.57, 10.08], [2.24, 5.17, 4.05], [4.43, 0.61, 10.49], [4.75, 5.0, 4.66], [1.99, 0.39, 9.74], [2.84, 7.23, 2.97], [2.2, 2.98, 7.29], [3.06, 1.88, 1.73], [10.43, 5.54, 6.55], [2.3, 0.29, 7.13], [9.86, 8.44, 6.74], [8.6, 0.45, 0.66], [5.5, 9.71, 9.1], [4.83, 1.37, 7.68], [10.1, 2.72, 4.46], [10.46, 2.89, 7.19], [2.12, 9.06, 1.16], [1.29, 3.91, 2.07], [0.94, 6.22, 0.66], [4.37, 4.54, 1.63], [9.45, 6.18, 2.14], [0.25, 7.81, 3.63], [0.25, 8.54, 9.79], [6.42, 2.64, 6.08], [7.12, 6.47, 3.88], [4.33, 7.86, 0.12], [4.76, 4.21, 7.54], [3.74, 6.41, 9.04], [6.21, 3.95, 10.28], [0.62, 0.26, 1.18], [8.28, 8.75, 3.91], [4.93, 8.52, 4.03], [8.37, 0.93, 6.37], [7.3, 9.41, 6.47], [10.66, 10.89, 8.05], [7.48, 4.12, 1.89], [8.25, 9.57, 9.58], [4.3, 10.38, 1.92], [10.85, 2.01, 9.87], [4.48, 9.78, 6.77], [7.01, 0.24, 3.81], [2.47, 5.6, 6.52]], "Y": [[5.77, 6.19, 10.59], [6.18, 0.31, 6.17], [4.58, 2.79, 0.22], [6.33, 2.85, 8.37], [8.2, 2.72, 0.25], [10.26, 10.61, 10.31], [9.89, 6.94, 10.86], [6.39, 5.16, 6.25], [4.06, 2.67, 5.92], [2.24, 7.59, 10.39], [0.71, 3.8, 10.91], [9.64, 6.88, 5.09], [0.52, 1.67, 3.02], [9.53, 10.29, 5.59], [0.86, 9.07, 7.57], [0.89, 4.11, 5.67]], "Zr": [[4.26, 8.33, 2.05], [6.66, 10.67, 10.55], [0.53, 9.5, 2.58], [8.13, 8.16, 8.08], [2.73, 10.29, 5.34], [0.97, 6.12, 2.69], [9.23, 4.17, 3.02], [5.3, 0.88, 2.94], [9.89, 4.8, 8.33], [8.64, 2.8, 5.96], [3.35, 6.7, 5.04], [5.97, 4.84, 2.99], [3.76, 10.9, 8.62], [2.65, 0.1, 0.76], [7.76, 7.45, 2.08]]}}, "density": {"method": "The volume that VASP's r²SCAN+rVV10 gave after the learned potential's quench.", "known_error": "It was 4% from the measured density (root mean square) in 45 oxide glasses and dense films.", "g_per_cm3": 6.17}, "thermal_conductivity": {"method": "Calculated by the harmonic theory of Allen and Feldman, in r²SCAN+rVV10 without spin, by our plane-wave PAW DFT code. That relaxed the cell's atoms again at its volume, to 0.003 eV/Å, and found its force constants by perturbation theory, at 500 eV and Γ. They were interpolated to 4×4×4 wavevectors, with the long-ranged forces of the Born charges. A mode's diffusivity sums its couplings to the others by the heat flux, and we gave that sum's delta function a Gaussian's standard deviation of 1 meV, which is four spacings of the lower half of the modes. The modes have Bose–Einstein statistics, and the structure is frozen at every temperature. Anharmonicity, the long free paths of sound waves, any electrons' heat and a film's interfaces are left out.", "known_error": "It usually reads low, and it failed its check on films. For about 55 bulk oxide glasses at room temperature, it gave a median 0.8 of the measured value, and 0.65 to 1.1 for eight in ten. About a quarter of those were measured as diffusivities, which we multiplied by our own heat capacities. For 19 oxide and nitride films the median was 0.8 too, but that range was 0.5 to 1.6, and it predicted the changes between one laboratory's films no better than assuming none. In–Zn and In–Ga–Zn oxides read 0.45 to 0.75, and no oxide of Hf or Zr could be checked. Other temperatures are nearly unchecked, and the cold values can be much lower still, as Si₃N₄'s was at 100 K.", "cautions": ["Some of these results are doubtful; see the notes after them."], "at_300_k_w_per_m_k": 0.984, "along_x_y_and_z_at_300_k_w_per_m_k": [1.01, 0.932, 1.01], "by_temperature_w_per_m_k": {"100 K": 0.498, "150 K": 0.692, "200 K": 0.828, "250 K": 0.92, "300 K": 0.984, "400 K": 1.06, "500 K": 1.1, "600 K": 1.13}, "notes_on_the_results": {"cautions": ["In this cell, some interpolated modes away from Γ are imaginary, and are left out."]}}, "dielectric_response": {"method": "Perturbation theory in r²SCAN+rVV10 by our DFT code, on a shifted 2×2×2 mesh, with the ions' part from the harmonic modes at Γ. One soft mode can dominate that part in a cell.", "known_error": "These weren't themselves checked against measurements. In 356 oxide cells both constants were a median 2% above those of a method in VASP, whose static constant erred by about 25% against measured oxides. That one was 1.6 to 1.8 times too high for five of nine films with much La or Zr, and only 0.4 to 0.6 of the four highest measured constants, those of Nb₂O₅, SrTa₂O₆, LaLuO₃ and a bismuth borate.", "electronic_dielectric_constant": 4.42, "static_dielectric_constant": 24.4, "mean_born_charges_e": {"Hf": 5.01, "O": -2.54, "Y": 3.9, "Zr": 5.0}}, "notes_on_the_results": {"remarks": ["2 of the 6 melts showed Bragg peaks at first, and ended amorphous only when cooled again, faster."]}, "run_times": ["r²SCAN+rVV10 relaxation, perturbation theory with a field and Allen–Feldman sums in our DFT code (103 atoms): 689 s on 16 vCPUs (AMD EPYC)."]}